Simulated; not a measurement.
{"formula": "Ge", "space_group": "P6_3/mmc", "property": "point defect", "of": {"defect": "C on Ge's site"}, "method": {"name": "HSE06 supercell at one k-point, with the atoms held where r²SCAN left them after a search in PBEsol, and corrected for its size", "program": "VASP 6.6.1, with our DFT code for the band gap and the permittivities, and pydefect 0.10.1 for the correction", "known_error": "This sort of defect wasn't checked systematically, but donors' levels deeper than 0.1 eV were 0.3 eV from measured ones on average, and anion vacancies' 0.5 eV; those tests had no host whose gap r²SCAN closes."}, "notes": ["Charges from +2 to −2 were calculated, in a supercell of 48 atoms whose images lie 10.4 Å apart. There, at one mean-value k-point, away from Γ, VASP relaxed 14 defect structures with PBEsol, and then, with r²SCAN, the best at each charge that the defect held. A relaxation stops, often at its first step in the second functional, once it is predicted to gain under 4 meV more in the first or 8 meV in the second, and that gain is counted. One that runs out of steps may have up to 50 meV left. The size correction (after Kumagai and Oba) uses a static permittivity of 13.9 to 15.6 by axis, from our DFT code's perturbation theory with r²SCAN. That functional gives this crystal a direct gap of only 0.10 eV, so the permittivity is a rough one, from a coarse k-mesh that avoids the points of high symmetry.", "VASP then ran HSE06 on one of the defect's structures and on the perfect cell, with the atoms held. Those are the states that were stable in r²SCAN or might become so, and the hybrid hasn't tested any other charge. The valence-band top is the perfect cell's highest level, moved by r²SCAN's step from its k-point to the true top, and the gap of 0.4 eV is HSE06's by our DFT code.", "Only the nearest neighbours are listed, so longer bonds may be left out."], "caution": "The crystal's structure or ground state is in some doubt; see the notes after the results.", "values": {"host_band_gap_eV": 0.39, "stable_charges": [0], "transition_levels": []}, "structure": {"cell": {"a": 3.996, "c": 6.603}, "sites": [["Ge", "4f", "1/3", "2/3", 0.063]], "relaxed_in": "r²SCAN", "starting_structure": "a calculated one from the Materials Project"}, "ground_state": {"method": "r²SCAN", "program": "our DFT code", "energy_above_hull_meV_per_atom": 16, "magnetic_order": "none"}, "notes_on_the_results": {"notes": ["The defect is neutral at every Fermi level, with no level found in the gap. No positive state was found to be stable in the gap. No negative state was found to be stable in the gap.", "Counting from the valence-band top, the study from r²SCAN's energies, in the same gap, has no level in the gap.", "At a charge of 0, it has 4 Ge at 2.08 to 2.12 Å, where Ge had 4 Ge at 2.46 Å.", "The remaining notes are on the crystal's structure and ground state.", "Another structure of this formula, a measured one (COD 9011999) in space group Fd-3m, lies 15 meV per atom below the crystal.", "In r²SCAN, a gap as narrow as this crystal's is often half the real one, or less."]}, "run_times": {"this_property": ["Our DFT code, r²SCAN single point, 2 runs (4 atoms): 5 s (144 k-points) and 12 s (2,890 k-points) on 4 vCPUs (AMD EPYC).", "Our DFT code, HSE06 single point with band energies, 3 runs (4 atoms, 196 k-points): from 17 s (bands at 1 k-point) to 19 s (bands at 3 k-points) on 16 vCPUs (AMD EPYC), summing to 55 s.", "Our DFT code, r²SCAN single point with band energies (4 atoms, 320 k-points, bands at 4 k-points): 4 s on 4 vCPUs (AMD EPYC).", "Our DFT code, r²SCAN DFPT permittivity and Born charges with their ground state (4 atoms, 144 k-points): 2.2 min on 4 vCPUs (AMD EPYC).", "Our DFT code, r²SCAN DFPT Γ-point phonons with their ground state (4 atoms, 144 k-points): 3.0 min on 4 vCPUs (AMD EPYC).", "pydefect, finite-size charge corrections, 14 runs: 2 to 3 s each on 4 vCPUs (AMD EPYC), summing to 29 s.", "Its runs, timed or not, include those on the perfect crystal, and the semilocal search for the defect's structures."]}}